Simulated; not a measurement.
{"material": "amorphous Co₅₉B₂₆Y₁₅", "nominal_atomic_percent": {"B": 26.0, "Co": 59.0, "Y": 15.0}, "how_its_cells_were_made": "The learned potential PET-OMat-S 1.0 cooled 4 melts of about 100 atoms (starting temperature 3000 to 3600 K) at 83 to 99 K/ps, with its pressure corrected to DFT's, to 45% of their starting temperature, and then to 300 K in a few ps. VASP, in r²SCAN at one k-point, with collinear spin from a ferromagnetic start, then relaxed each glass's atoms and volume at 0 K. So fast a quench leaves more disorder than a real glass has, and the composition may really crystallise or unmix.", "cell": "Number 1 of 4. One cell's values scatter about the glass's.", "atoms_in_the_cell": {"B": 26, "Co": 59, "Y": 15}, "structure": {"method": "A learned potential's quench, relaxed in r²SCAN by VASP.", "cubic_cell_side_angstrom": 10.634, "positions_angstrom": {"B": [[1.52, 4.19, 6.36], [3.69, 9.77, 3.5], [4.89, 6.21, 10.46], [9.76, 9.77, 7.76], [10.18, 7.05, 2.17], [0.48, 4.41, 0.5], [0.09, 9.49, 4.39], [1.79, 7.09, 10.52], [7.85, 7.44, 6.26], [8.69, 4.33, 5.41], [10.23, 2.82, 4.24], [5.3, 10.04, 0.88], [3.83, 2.24, 1.16], [10.36, 1.75, 5.67], [6.35, 2.41, 5.44], [9.81, 6.61, 8.47], [6.69, 0.9, 9.07], [5.5, 3.15, 6.97], [2.05, 6.45, 8.81], [7.47, 9.89, 3.27], [2.14, 0.01, 6.49], [6.5, 3.07, 0.27], [7.23, 8.31, 2.46], [2.35, 0.14, 2.99], [6.2, 10.16, 10.04], [7.19, 3.75, 4.62]], "Co": [[7.93, 1.56, 0.06], [0.1, 10.52, 6.09], [2.3, 3.64, 0.82], [8.4, 2.1, 5.16], [6.51, 5.14, 0.39], [1.32, 10.53, 8.28], [3.96, 0.37, 1.9], [0.55, 8.35, 0.91], [3.94, 7.38, 8.95], [6.52, 4.78, 2.86], [0.84, 1.12, 4.13], [3.35, 9.16, 7.25], [10.42, 9.25, 9.53], [6.59, 0.18, 4.99], [8.11, 10.01, 9.27], [10.23, 3.61, 6.37], [1.53, 1.89, 6.59], [3.07, 7.65, 4.06], [9.04, 0.03, 4.2], [0.35, 6.03, 9.93], [5.35, 6.74, 4.05], [3.46, 3.56, 6.48], [8.19, 6.51, 2.85], [8.08, 3.58, 1.33], [8.36, 10.13, 6.4], [1.28, 6.04, 1.6], [0.44, 10.19, 2.5], [7.29, 9.97, 1.19], [6.35, 2.93, 8.91], [4.67, 9.08, 5.09], [7.34, 5.84, 5.03], [8.78, 3.95, 3.44], [5.83, 8.1, 10.46], [9.05, 5.86, 6.78], [9.16, 8.76, 2.65], [4.6, 3.71, 0.06], [9.63, 5.23, 1.5], [3.05, 5.58, 10.39], [2.46, 2.13, 2.61], [7.46, 3.73, 6.79], [9.54, 10.53, 0.67], [7.04, 8.32, 4.61], [1.66, 3.25, 4.67], [5.55, 9.36, 2.85], [0.88, 7.97, 3.36], [6.66, 1.36, 7.1], [0.5, 3.45, 2.47], [4.29, 4.34, 8.47], [2.07, 8.68, 9.42], [0.7, 5.53, 7.56], [5.35, 4.26, 5.23], [4.07, 9.8, 9.91], [5.96, 6.88, 1.8], [5.42, 1.34, 0.11], [8.77, 8.06, 7.81], [9.34, 8.18, 5.11], [2.08, 9.69, 4.71], [9.51, 1.58, 2.48], [10.1, 2.61, 0.42]], "Y": [[1.64, 0.65, 0.34], [8.51, 7.53, 0.09], [3.91, 1.35, 4.94], [3.6, 4.79, 2.86], [4.02, 1.28, 8.29], [0.15, 5.63, 4.4], [6.05, 9.2, 7.55], [9.34, 1.57, 8.12], [6.38, 5.96, 7.99], [3.37, 8.17, 1.45], [8.84, 4.37, 9.36], [1.56, 3.52, 8.87], [3.39, 6.23, 6.34], [0.84, 8.03, 6.87], [6.5, 1.8, 2.73]]}}, "density": {"method": "The volume that VASP's r²SCAN gave after the learned potential's quench.", "known_error": "Against 31 measured amorphous metals it was 3% high on average, and its root-mean-square error in a change was 9%.", "g_per_cm3": 7.03}}